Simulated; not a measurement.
{"formula": "BaMg2(AsO4)2", "space_group": "R-3", "property": "dielectric response", "method": {"name": "r²SCAN perturbation theory, at 0 K", "program": "dft", "known_error": "In our tests against measurements, in r²SCAN, electronic permittivities of main-group and closed-shell compounds were typically 4% too high (65 crystals), and static ones under 20 were 4% off (85, mostly measured at room temperature)."}, "notes": ["The indices and the reflectance, at normal incidence, hold well below the gap and above the vibrations, and the polarisability is by Clausius and Mossotti's relation. A single permittivity is a mean over directions, and the single index and the reflectance follow from the mean electronic permittivity. The principal indices are listed lowest first, and the birefringence is their spread.", "Tensors have x along a and y in the plane of a and b, and a Born tensor is that of the atom at its site's listed position, with a row for each direction of the field. An element's sites are numbered in the structure's order.", "The listed frequencies are harmonic, at Γ and transverse, with each degenerate set given once. Stability away from Γ wasn't calculated.", "The remaining notes are on the crystal's structure and ground state.", "The gap in r²SCAN is typically 20 to 30% too narrow, by our tests."], "structure": {"cell": {"a": 5.004, "c": 23.409}, "sites": [["Ba", "3a", 0, 0, 0], ["Mg", "6c", 0, 0, 0.1702], ["As", "6c", 0, 0, 0.4262], ["O", "6c", 0, 0, 0.3553], ["O", "18f", 0.0047, 0.3499, 0.2171]], "relaxed_in": "r²SCAN", "starting_structure": "a calculated one, made by putting other elements into a structure from the Materials Project or the Crystallography Open Database and relaxing it with the learned potential PET-OMat"}, "values": {"static_permittivity": 10.2, "electronic_permittivity": 2.99, "ionic_permittivity": 7.19, "refractive_index": 1.73, "principal_refractive_indices": [1.717, 1.734, 1.734], "birefringence": 0.016, "reflectance_below_the_gap": 0.071, "electronic_polarisability_Å3_per_formula_unit": 16.1, "static_permittivity_tensor": [[9.72, 0, 0], [0, 9.72, 0], [0, 0, 11.1]], "electronic_permittivity_tensor": [[3.01, 0, 0], [0, 3.01, 0], [0, 0, 2.95]], "born_charges_e": [{"site": "Ba", "mean": 2.67, "tensor": [[2.76, -0.06, 0], [0.06, 2.76, 0], [0, 0, 2.5]]}, {"site": "Mg", "mean": 2.21, "tensor": [[2.25, 0, 0], [0, 2.25, 0], [0, 0, 2.11]]}, {"site": "As", "mean": 3.3, "tensor": [[3.25, 0.06, 0], [-0.06, 3.25, 0], [0, 0, 3.4]]}, {"site": "O1", "mean": -1.58, "tensor": [[-1.44, 0, 0], [0, -1.44, 0], [0, 0, -1.85]]}, {"site": "O2", "mean": -1.75, "tensor": [[-1.65, -0.4, -0.19], [-0.38, -1.97, -0.42], [-0.15, -0.38, -1.64]]}], "infrared_active_frequencies_cm-1": [78, 85, 177, 317, 322, 394, 409, 427, 459, 773, 798, 872], "permittivity_that_each_adds": [2.18, 1.99, 0.5, 0.07, 0.76, 0.12, 0.04, 0.45, 0.56, 0.35, 0.11, 0.05], "other_optical_frequencies_cm-1": [161, 199, 210, 222, 348, 389, 399, 463, 466, 797, 829, 908], "highest_polar_longitudinal_frequency_cm-1": 914}, "ground_state": {"method": "r²SCAN", "program": "dft", "energy_above_hull_meV_per_atom": 0, "magnetic_order": "none"}, "notes_on_the_results": {"notes": ["Of the 7.19 that the ions add to the mean permittivity, 2.18 comes from the vibration at 78 cm⁻¹ (kinetic energy 70% Ba, 12% O and 12% As), 1.99 from that at 85 cm⁻¹ (69% Ba, 17% O and 12% As) and 0.76 from that at 322 cm⁻¹ (61% Mg and 34% O). The polar vibrations' mean frequency, weighted by what each adds and taken over inverse squares, is 104 cm⁻¹.", "The lowest optical vibration's kinetic energy is 70% Ba, 12% O and 12% As, and the highest one's 78% O and 22% As.", "The structure's symmetry forbids piezoelectricity."]}, "run_times": {"this_property": ["r²SCAN DFPT Γ-point phonons, permittivity and Born charges with their ground state (13 atoms, 64 k-points, further k-points of its own for the field's response): 33 s on 16 vCPUs (Intel Xeon)."]}}